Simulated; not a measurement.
{"formula": "AgMgF3", "space_group": "R-3c", "property": "Seebeck coefficient against doping and temperature", "of": {"carriers": "holes"}, "method": {"name": "Boltzmann equation at a constant relaxation time, on r²SCAN's bands with spin–orbit coupling", "program": "The DFT code and BoltzTraP2 26.3.1", "known_error": "In our only tests with gaps over 1 eV in r²SCAN, on three oxides and TiCoSb, whose gaps reach 2.2 eV, it fell short of all 14 measured coefficients, typically by a third."}, "notes": ["BoltzTraP2 interpolated the bands from 88 k-points that symmetry leaves distinct, and misses further points near the edges by about 1 meV.", "Each mass is that of one parabolic band with as many holes and the same conductivity or Seebeck coefficient.", "The values without an axis are for grains of all orientations side by side.", "While one sign of carrier conducts, the coefficient depends on how the relaxation time changes with energy, and not on its length. The second set of values has scattering in proportion to the density of states, which in doped crystals missed measurements by more, nearly always falling short, and sometimes had the wrong sign.", "Doping only moves the Fermi level in the static crystal's bands, which is crude at 10²¹ per cm³. Phonon drag and polarons are left out, and whether the crystal can be so doped or so heated isn't calculated.", "The remaining notes are on the crystal's structure and ground state.", "r²SCAN puts Cu's and Ag's filled d levels too high, so such a compound's gap is typically 1 to 2 eV too narrow, and can close."], "caution": "Some of these results are doubtful; see the notes after them.", "structure": {"cell": {"a": 5.527, "c": 13.507}, "sites": [["Ag", "6a", 0, 0, 0.25], ["Mg", "6b", 0, 0, 0], ["F", "18e", 0.4398, 0, 0.25]], "relaxed_in": "r²SCAN", "starting_structure": "a calculated one from the Materials Project"}, "values": {"net_doping_per_cm3": [1e+18, 1e+19, 1e+20, 1e+21], "seebeck_coefficient_microvolt_per_K": {"300 K": [875, 677, 478, 281], "600 K": [925, 727, 528, 330], "900 K": [952, 754, 556, 357]}, "seebeck_coefficient_with_scattering_by_density_of_states_microvolt_per_K": {"300 K": [850, 652, 454, 261], "600 K": [918, 719, 521, 323], "900 K": [947, 749, 551, 352]}, "seebeck_coefficient_by_axis_microvolt_per_K": {"a": {"300 K": [877, 679, 480, 283], "600 K": [921, 723, 524, 326], "900 K": [944, 746, 547, 348]}, "c": {"300 K": [858, 660, 462, 264], "600 K": [956, 758, 560, 364], "900 K": [1008, 810, 611, 414]}}, "conductivity_over_relaxation_time_1e18_per_ohm_m_s": {"300 K": [0.0031, 0.031, 0.31, 3.0], "600 K": [0.0022, 0.022, 0.22, 2.2], "900 K": [0.0017, 0.017, 0.17, 1.7]}, "conductivity_over_relaxation_time_by_axis_1e18_per_ohm_m_s": {"a": {"300 K": [0.0041, 0.041, 0.41, 4.0], "600 K": [0.003, 0.03, 0.29, 2.9], "900 K": [0.0022, 0.022, 0.22, 2.2]}, "c": {"300 K": [0.00097, 0.0097, 0.097, 0.93], "600 K": [0.00071, 0.0071, 0.071, 0.7], "900 K": [0.00068, 0.0068, 0.068, 0.68]}}, "fermi_level_below_the_valence_band_top_eV": {"300 K": [-0.21, -0.15, -0.09, -0.03], "600 K": [-0.47, -0.35, -0.23, -0.11], "900 K": [-0.74, -0.56, -0.38, -0.2]}, "conductivity_mass_in_electron_masses": {"300 K": [9.1, 9.1, 9.2, 9.4], "600 K": [13, 13, 13, 13], "900 K": [16, 16, 16, 17]}, "seebeck_mass_in_electron_masses": {"300 K": [19, 19, 19, 19], "600 K": [14, 14, 14, 14], "900 K": [12, 12, 12, 11]}, "highest_power_factor_over_relaxation_time_1e10_W_per_m_K2_s": {"300 K": 24, "600 K": 24, "900 K": 22}, "doping_at_that_power_factor_per_cm3": {"300 K": 1e+21, "600 K": 1e+21, "900 K": 1e+21}, "seebeck_coefficient_at_that_power_factor_microvolt_per_K": {"300 K": 281, "600 K": 330, "900 K": 357}, "gap_of_these_bands_eV": 2.63}, "ground_state": {"method": "r²SCAN", "program": "dft", "energy_above_hull_meV_per_atom": 0, "magnetic_order": "none"}, "notes_on_the_results": {"notes": ["The holes are so heavy that they may hop rather than move in bands, which the calculation assumes.", "The bands have a gap of 2.63 eV, against a gap of 2.76 eV without spin–orbit coupling.", "Within 0.3 eV of their top, the valence bands have maxima at the zone-boundary point k = (0, 0.5, 1) (3 valleys, shared by 2 bands), at the zone-boundary point k = (0, 0.5, 1) (3 valleys, 0.12 eV lower), at the zone-boundary point k = (0, 0.5, 1) (3 valleys, 0.18 eV lower), at the zone-boundary point k = (0, 0, 1.5) (one valley, 0.19 eV lower) and further off at other points. Here k is in the reciprocal axes of the conventional cell. Valleys with a barrier of under 15 meV between them count as one.", "The highest power factor is sought among the dopings of 10¹⁷ to 10²¹ per cm³ that give the coefficient the carriers' own sign, and leave the Fermi level within 0.5 eV of the gap. At 300, 600 and 900 K it is still rising at one of those limits.", "The remaining notes are on the crystal's structure and ground state.", "Learned potentials relaxed some other structures of this formula and put them higher, and DFT didn't calculate them, so one may still be lower."]}, "run_times": {"this_property": ["r²SCAN+SOC single point with band energies, 3 runs (10 atoms, 4×4×4 k-mesh): from 6 s (bands at 44 k-points) to 12 s (bands at 62 k-points) on 16 vCPUs (AMD EPYC), summing to 25 s.", "BoltzTraP2, band interpolation and Boltzmann transport (10 atoms, 11 bands, 88 irreducible k-points): 10 s on 4 vCPUs (Intel Xeon).", "BoltzTraP2, band interpolation and search for valleys (10 atoms, 11 bands, 88 irreducible k-points): 3 s on 4 vCPUs (Intel Xeon).", "Together these used 7.5 vCPU-minutes."]}}